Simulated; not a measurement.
{"formula": "Gd3NbO7", "space_group": "C222_1", "property": "a calculation that gave no result", "of": {"calculation": "a search for hops corrected by DFT", "settings": {"ion": "O", "by": "vacancy", "directions": 1}}, "method": {"name": "a search for hops corrected by DFT, for the crystal as relaxed in r²SCAN", "program": "UPET 0.3.1, and the DFT code"}, "notes": ["The remaining notes are on the crystal's structure and ground state.", "In a wide-gap oxide of Ti, V, Nb, Ta, Mo or W, the gap in r²SCAN is typically 0 to 15% below the measured edge of absorption, by our tests.", "r²SCAN can choose the wrong magnetic order, or give one to a crystal that really has none."], "caution": "The crystal's structure or ground state is in some doubt; see the notes after the results.", "structure": {"cell": {"a": 7.6, "b": 10.618, "c": 7.522}, "sites": [["Gd", "4a", 0.0347, 0, 0], ["Gd", "8c", 0.2325, 0.2685, 0.7593], ["Nb", "4a", 0.5023, 0, 0], ["O", "4b", 0, 0.1288, 0.25], ["O", "4b", 0, 0.5654, 0.25], ["O", "4b", 0, 0.8612, 0.25], ["O", "8c", 0.1763, 0.373, 0.0439], ["O", "8c", 0.2041, 0.3778, 0.4772]], "relaxed_in": "r²SCAN", "starting_structure": "a calculated one from the Materials Project"}, "ground_state": {"method": "r²SCAN", "program": "dft", "energy_above_hull_meV_per_atom": 0, "magnetic_order": "antiferromagnetic", "kind_of_order_is_decided_in_this_method": false}, "notes_on_the_results": {"notes": ["No barrier is given for O by vacancies, since DFT didn't settle the saddle in 10 steps from the learned potential's structure. The search ran in the learned potential PET-OMat, in a supercell of 88 atoms that repeats every 10.7 Å, with the crystal's lattice held. The vacancy is made by removing O²⁻, against a uniform background charge. As the potential relaxes it in this supercell, without DFT, the vacancy is split, with one O between two empty sites, O4 and O5, that lie 2.90 Å apart (that O has 1 Nb at 1.89 Å and 2 Gd at 2.56 Å). It is 0.04 eV higher at O3; 0.36 eV higher when split, with one O between two empty sites, O4 and O5, that lie 3.27 Å apart (that O has 2 Nb at 2.15 Å and 1 Gd at 2.34 Å); 0.80 eV higher when spread out, with 2 O atoms off their sites in place of 3, whose sites span 5.35 Å; and 1.07 eV higher at O1. A plain vacancy at O4 or O5 isn't stable. In r²SCAN, the split form on O4/O5 is the lowest, and O3 is 0.15 eV higher, the split form on O4/O5 is 0.67 eV higher, the spread-out form on O4/O4/O4 is 1.03 eV higher and O2 is 1.42 eV higher. Energies are counted from the vacancy's lowest form, and the potential's values, in the same supercell, are in brackets. Those values, all of the potential's other figures below and the lengths of the hops come from structures that the potential relaxed and DFT didn't. The vacancy's hops calculated in r²SCAN are one from the split form on O4/O5 to the split form on O4/O5, in which 3 atoms move together, by 2.62, 1.41 and 1.41 Å, with its saddle at 0.53 eV (0.58); one from the split form on O4/O5 to the split form on O4/O5, in which 2 atoms move together, by 1.83 and 1.41 Å, at 0.73 eV (0.54); one from the split form on O4/O5 to the split form on O4/O5, in which 2 atoms move together, by 2.11 and 1.72 Å, at 1.08 eV (0.58). DFT's steps broke off before they had settled the saddle at 1.08 eV, so that energy is only the last step's, and is no result. The potential's own energies, on structures that it relaxed and DFT didn't, give 0.58 eV in this supercell. DFT has no energy for the saddle that limits the path, so none of its figures counts as a value. In the supercell the potential has 0.58 eV for the saddle that limits its own easiest path, and on the same structures, with no atom moved, a second potential, MACE-MPA-0, has 0.62 eV.", "The remaining notes are on the crystal's structure and ground state.", "The magnetic order is undecided, since the lowest states are too close to rank with confidence.", "The gap depends on the order: in r²SCAN and on the same k-points, another state, with a net moment of 7.0 μB per formula unit, has a gap that is 0.16 eV narrower."]}, "run_times": {"this_calculation": ["The learned potential PET-OMat, relaxations and nudged elastic bands for a vacancy's hops, then single points of the smaller cell in MACE-MPA-0 (87 atoms, at least 30 paths, minima and saddles relaxed again with 175 atoms): 4.2 h on 16 vCPUs (AMD EPYC).", "The learned potential PET-OMat, finite-difference Hessian to precondition DFT's steps, 8 runs (87 atoms): 83 s to 1.9 min each on 4 vCPUs (AMD EPYC), summing to 13 min.", "r²SCAN single point, 30 runs (87 atoms, 1 k-point, spin-polarised, charged cell): 16 to 41 s each on 16 vCPUs (AMD EPYC), summing to 12 min.", "Together these used 72 vCPU-hours."]}}